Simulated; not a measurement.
{"formula": "AuGe12Si16P3", "space_group": "P1", "property": "elastic stiffness", "method": {"name": "r²SCAN, from the stresses under strains of about 1% with the atoms relaxed, at 0 K", "program": "dft", "known_error": "In our tests of r²SCAN on semiconductors and insulators without moments, the bulk modulus was typically 6% from the measured one (167 crystals), and the shear modulus 4%, mostly too high (57). The strained cells have tetrahedra with Blöchl's correction."}, "notes": ["The constants are the independent ones, in Voigt's notation, with x along a and y in the plane of a and b.", "The first three moduli are a polycrystal's, as Hill's means of Reuss's and Voigt's bounds, and they give the sound speeds and the Debye temperature. The hydrostatic bulk modulus is a single crystal's, in the limit of zero pressure. The minimum conductivity is Cahill's estimate of what vibrations alone would carry in the same solid fully disordered, at high temperature, and isn't the crystal's.", "An elastically stable crystal can still have unstable vibrations.", "The values leave out spin–orbit coupling.", "The remaining notes are on the crystal's structure and ground state.", "In an intermetallic compound, boride, carbide or silicide of a transition metal, the gap in r²SCAN can be too wide as well as too narrow."], "caution": "The crystal's structure or ground state is in some doubt; see the notes after the results.", "structure": {"cell": {"a": 6.746, "b": 10.312, "c": 10.318, "alpha": 81.79, "beta": 83.81, "gamma": 71.05}, "sites": [["Au", "1a", 0.0025, 0.0001, -0.0016], ["Ge", "1a", 0.3565, 0.8027, 0.343], ["Ge", "1a", 0.359, 0.6727, 0.7195], ["Ge", "1a", 0.3691, 0.29, 0.8486], ["Ge", "1a", 0.4895, 0.1846, 0.4176], ["Ge", "1a", 0.4971, 0.5624, 0.2954], ["Ge", "1a", 0.5029, 0.0498, 0.7939], ["Ge", "1a", 0.8637, 0.3545, 0.6553], ["Ge", "1a", 0.8649, 0.6155, 0.9112], ["Ge", "1a", 0.8811, 0.9842, 0.7858], ["Ge", "1a", 0.9808, 0.3756, 0.8658], ["Ge", "1a", 0.9876, 0.1196, 0.5964], ["Ge", "1a", 0.9906, 0.5025, 0.4829], ["Si", "1a", 0.361, 0.5525, 0.0918], ["Si", "1a", 0.3615, 0.0432, 0.5917], ["Si", "1a", 0.365, 0.1708, 0.2078], ["Si", "1a", 0.3664, 0.4212, 0.468], ["Si", "1a", 0.4885, 0.4334, 0.6723], ["Si", "1a", 0.4943, 0.8134, 0.5468], ["Si", "1a", 0.5002, 0.3178, 0.0473], ["Si", "1a", 0.5056, 0.9322, 0.1678], ["Si", "1a", 0.8647, 0.7353, 0.5346], ["Si", "1a", 0.8667, 0.1077, 0.3917], ["Si", "1a", 0.8702, 0.8585, 0.1607], ["Si", "1a", 0.8753, 0.479, 0.2786], ["Si", "1a", 0.9797, 0.8725, 0.3621], ["Si", "1a", 0.9799, 0.7556, 0.7336], ["Si", "1a", 0.9869, 0.6295, 0.1172], ["Si", "1a", 0.9895, 0.2511, 0.2258], ["P", "1a", 0.374, 0.9175, 0.9732], ["P", "1a", 0.4883, 0.6941, 0.9272], ["P", "1a", 0.8609, 0.2372, 0.0348]], "relaxed_in": "r²SCAN", "starting_structure": "a calculated one from the Open Quantum Materials Database"}, "values": {"bulk_modulus_GPa": 85.3, "shear_modulus_GPa": 59.2, "young_modulus_GPa": 144, "poisson_ratio": 0.22, "elastically_stable": true, "elastic_constants_GPa": {"C11": 171, "C12": 39.4, "C13": 45.9, "C22": 178, "C23": 38.9, "C33": 170, "C44": 55.2, "C55": 63.2, "C66": 54.5, "C14": -1.8, "C15": -3.1, "C16": -12.8, "C24": 6.3, "C25": -5.9, "C26": -0.3, "C34": -4.7, "C35": 8.7, "C36": 11.3, "C45": 11.4, "C46": -5.1, "C56": -1.7}, "density_g_per_cm3": 3.99, "hydrostatic_bulk_modulus_GPa": 85.3, "bulk_modulus_bounds_GPa": [85.3, 85.3], "shear_modulus_bounds_GPa": [57.5, 60.9], "universal_anisotropy_index": 0.3, "bulk_over_shear_modulus": 1.44, "young_moduli_along_x_y_z_GPa": [149, 162, 146], "linear_compressibilities_along_x_y_z_per_TPa": [3.89, 3.9, 3.94], "longitudinal_sound_speed_km_per_s": 6.42, "transverse_sound_speed_km_per_s": 3.85, "mean_sound_speed_km_per_s": 4.26, "debye_temperature_K": 460, "minimum_lattice_thermal_conductivity_W_per_m_K": 1.0}, "ground_state": {"method": "r²SCAN", "program": "dft", "energy_above_hull_meV_per_atom": 72, "magnetic_order": "none"}, "notes_on_the_results": {"notes": ["The remaining notes are on the crystal's structure and ground state.", "The ground state's band edges weren't searched for again with spin–orbit coupling, so its gap with that may be too wide."]}, "run_times": {"this_property": ["r²SCAN relaxation in a fixed cell for the elastic constants, 12 runs (32 atoms, 324 k-points): from 3.9 min (7 steps) to 8.8 min (6 steps) on 16 vCPUs (Intel Xeon), summing to 74 min."]}}